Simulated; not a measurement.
{"formula": "MnIrO4", "space_group": "I4_1md", "property": "optical response and colour of a metal", "method": {"name": "r²SCAN+U (U = 1.7 eV on Mn)", "program": "dft", "known_error": "In our tests on 21 metals, its reflectance near 633 nm missed the measured one by 4 percentage points in the median, but by 19 to 28 in copper, TiN and AuAl₂, and in an earlier test by 38 in VN."}, "notes": ["The spectrum is that of independent particles, without local fields or spin–orbit coupling. The free electrons' damping isn't calculated, but taken as 0.1 eV. The transitions between bands are smeared by 0.1 eV, and their lifetimes, which would smooth peaks and dips, are left out.", "A reflectance is a flat surface's at normal incidence, and the colour is that of its mirror reflection in daylight. They and ε are means over polarisations. The film is free-standing and has that mean ε, and the sunlight is AM1.5G. The sphere is far smaller than the wavelength, and a value for a range is a mean over photon energy. The dip is the lowest clear local minimum from 390 to 750 nm, and its place is only rough.", "These are the figures of the magnetic order that is given, and can change much with that order. The plasma energy and colour can be far off if the moments are false.", "The lowest plasmon is taken as the first energy at which ε₁ rises through zero with an ε₂ under 2, or under 5 if that zero is sharp. The strongest peak of energy loss can lie far higher. Over 8 eV ε₁ often grazes zero, so the plasmon can be many eV wide, and another zero could have counted. Its energy hasn't been tested against measurement.", "The remaining notes are on the crystal's structure and ground state.", "The magnetic orders were compared without spin–orbit coupling, which is strong on Ir, and can change which is lowest.", "r²SCAN+U can choose the wrong magnetic order, or give one to a crystal that really has none."], "caution": "The crystal's structure or ground state is in some doubt; see the notes after the results.", "structure": {"cell": {"a": 6.347, "c": 6.043}, "sites": [["Mn", "4a", 0, 0, 0], ["Ir", "4a", 0, 0, 0.4971], ["O", "8b", 0, 0.1949, 0.7531], ["O", "8b", 0, 0.1943, 0.2397]], "relaxed_in": "r²SCAN+U (U = 1.7 eV on Mn)", "starting_structure": "a calculated one from the Alexandria database"}, "values": {"unscreened_plasma_energy_of_free_electrons_eV": 1.74, "least_unscreened_plasma_energy_over_polarisations_eV": 1.44, "polarisation_of_plasmon_and_onset": "across c", "lowest_plasmon_eV": 9.91, "interband_onset_eV": null, "reflectance_percent": {"450 nm": 29, "550 nm": 27, "633 nm": 23, "650 nm": 22}, "permittivity_at_633_nm": {"ε1": 5.5, "ε2": 4.3}, "dip_in_reflectance": {"wavelength_nm": 650, "reflectance_percent": 22}, "interband_ε2": {"0.5 eV": 25, "0.75 eV": 21, "1 eV": 12, "1.25 eV": 10, "1.5 eV": 7.6, "2 eV": 4.5, "3 eV": 6.4, "5 eV": 5.3}, "colour_CIELAB": {"L*": 58, "a*": -3, "b*": -4, "C*": 5}, "sunlight_absorbed_by_an_opaque_piece_percent": 65, "daylight_through_a_10_nm_film_percent": 54, "width_of_hyperbolic_range_eV": 0.0, "absorption_of_a_small_sphere_in_water_um2_per_um3": {"400 to 700 nm": 14, "700 to 1350 nm": 12}, "mean_interband_ε2_from_800_to_2500_nm": 14}, "ground_state": {"method": "r²SCAN+U", "program": "dft", "energy_above_hull_meV_per_atom": 16, "magnetic_order": "ferrimagnetic", "kind_of_order_is_decided_in_this_method": false}, "notes_on_the_results": {"notes": ["The free electrons' plasma energy is 1.74 eV (1.9 across c and 1.4 along c). The plasmon is given for light polarised across c, where the crystal conducts best. That polarisation's ε₁ first rises through zero at 1.43 eV, but with an ε₂ of 7.4 that is too damped to count as a plasmon. The lowest zero that is sharp, or has little loss, is the plasmon at 9.91 eV.", "Up to 8 eV, the mean ε₂ of the transitions between bands has local peaks of 7.1 at 2.7 eV, 6.5 at 6.0 eV and 6.1 at 7.6 eV. For light polarised across c, the ε₂ of the transitions between bands is already over 1 at 0.3 eV, the lowest energy that is looked at, so no onset is given. A clear window, in which it stays under 1 just above the plasmon, is looked for only where the plasmon lies under 5 eV.", "At 633 nm, by axis, ε is 3.2 + 3.5i across c and 10 + 5.8i along c. Depending on the polarisation, it reflects 18% across c and 31% along c, a contrast of 13 points.", "Between 0.5 and 5 eV, a small sphere of it in water absorbs with its most prominent peak at 1.68 eV, where its cross-section for each volume is 18 μm² per μm³ and ε is 0.10 + 5.3i for the polarisation that absorbs most. By 5 eV that cross-section has risen further, to 37. The sphere's plasmon needs ε₁ near −3.5 and a small ε₂.", "From 0.39 eV to 1.42 eV, ε₁ is negative for one polarisation and positive for another, and that is the widest of several such stretches. But to count as hyperbolic it has to be larger in size than ε₂ in both, and no such range is 0.05 eV wide. Within that stretch it comes nearest at 0.88 eV, where ε is −9.0 + 18i across c and 13 + 9.6i along c.", "The remaining notes are on the crystal's structure and ground state.", "The magnetic order is undecided, since the lowest states are too close to rank with confidence.", "The crystal comes out as a metal with its U, which suits insulators: a U favours moments, and an order of charges or orbitals that would open a gap can be missed.", "Spin–orbit coupling takes the ground state's density of states at the Fermi level from 0.31 to 0.40 per eV per atom."]}, "run_times": {"this_property": ["r²SCAN+U single point with independent-particle optics (12 atoms, 9×9×9 k-mesh, 62 empty bands, k·p interpolation between the k-points, spin-polarised): 12 min on 16 vCPUs (AMD EPYC)."]}}